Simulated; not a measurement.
{"material": "amorphous Ni₅₆Y₃₆Si₈", "nominal_atomic_percent": {"Ni": 56.0, "Si": 8.0, "Y": 36.0}, "how_its_cells_were_made": "The learned potential PET-MAD-S 1.6 cooled 6 melts of about 100 atoms (starting temperature 2000 to 2200 K) at 22 to 25 K/ps, with its pressure corrected to DFT's, to 45% of their starting temperature, and then to 300 K in a few ps. VASP, in r²SCAN at one k-point, without spin, then relaxed each glass's atoms and volume at 0 K. So fast a quench leaves more disorder than a real glass has, and the composition may really crystallise or unmix.", "cell": "Number 3 of 6. One cell's values scatter about the glass's.", "atoms_in_the_cell": {"Ni": 56, "Si": 8, "Y": 36}, "structure": {"method": "A learned potential's quench, relaxed in r²SCAN by VASP.", "cubic_cell_side_angstrom": 12.044, "positions_angstrom": {"Ni": [[0.82, 5.56, 0.94], [0.8, 6.58, 3.08], [11.41, 2.7, 7.99], [9.01, 5.53, 6.66], [10.66, 7.49, 8.55], [5.16, 0.07, 9.36], [8.33, 10.94, 5.12], [11.92, 8.27, 6.48], [0.76, 4.63, 4.74], [6.15, 10.51, 10.82], [9.6, 4.89, 1.35], [11.84, 2.55, 3.73], [5.78, 9.8, 0.96], [3.16, 6.79, 9.69], [1.52, 6.72, 5.57], [3.61, 1.91, 10.6], [4.43, 9.86, 5.97], [0.35, 0.3, 4.28], [0.72, 10.7, 11.16], [8.98, 11.08, 7.39], [4.4, 0.28, 6.54], [11.3, 8.86, 11.0], [9.15, 8.88, 3.27], [6.03, 11.51, 5.11], [10.69, 10.66, 5.65], [8.51, 5.96, 11.64], [7.25, 4.84, 1.41], [10.42, 3.99, 5.15], [11.28, 4.73, 2.94], [4.88, 7.88, 2.06], [7.62, 11.53, 9.32], [1.88, 1.7, 2.91], [10.97, 0.02, 11.85], [3.68, 9.93, 2.04], [8.51, 3.38, 11.82], [1.4, 7.71, 8.14], [11.25, 9.89, 1.11], [5.79, 6.95, 8.83], [4.74, 5.75, 1.23], [6.82, 7.06, 6.32], [1.83, 8.91, 10.15], [3.12, 4.78, 5.45], [7.24, 8.09, 10.48], [8.11, 7.11, 8.47], [5.31, 2.76, 9.08], [2.04, 9.15, 6.09], [9.15, 3.19, 7.38], [7.71, 1.08, 4.61], [11.2, 6.52, 4.79], [7.98, 3.42, 5.37], [8.93, 9.45, 9.11], [7.59, 3.01, 9.32], [3.98, 3.61, 0.12], [4.25, 1.56, 1.77], [1.66, 3.76, 11.39], [4.19, 3.08, 6.78]], "Si": [[2.97, 5.63, 11.78], [0.07, 3.72, 9.81], [9.49, 7.65, 10.49], [0.82, 11.09, 6.1], [3.62, 1.43, 8.3], [5.48, 3.49, 1.76], [2.37, 1.99, 0.56], [9.06, 1.15, 0.52]], "Y": [[2.97, 10.51, 8.22], [3.15, 11.45, 4.21], [6.91, 1.16, 7.31], [2.5, 4.3, 2.61], [9.92, 11.65, 2.91], [6.42, 9.61, 7.91], [1.06, 11.68, 1.61], [2.94, 4.26, 8.94], [9.31, 8.38, 6.27], [6.39, 1.55, 11.4], [11.48, 2.87, 0.73], [5.13, 2.22, 4.45], [9.66, 1.27, 9.65], [12.01, 9.13, 3.89], [7.29, 7.58, 1.23], [5.99, 5.04, 10.84], [9.45, 4.84, 9.48], [0.41, 6.47, 10.45], [5.58, 5.46, 4.01], [3.11, 7.89, 3.88], [1.65, 2.19, 6.01], [8.75, 10.37, 11.71], [6.43, 11.87, 2.36], [3.7, 11.42, 11.74], [6.44, 8.97, 4.24], [1.78, 8.34, 0.83], [6.44, 4.64, 7.32], [10.26, 1.26, 5.89], [4.62, 8.24, 11.04], [11.85, 5.36, 7.19], [11.5, 10.15, 8.55], [1.11, 1.1, 9.92], [8.63, 2.89, 2.82], [3.9, 7.09, 6.99], [8.81, 5.98, 3.97], [10.64, 7.27, 1.35]]}}, "density": {"method": "The volume that VASP's r²SCAN gave after the learned potential's quench.", "known_error": "Against 31 measured amorphous metals it was 3% high on average, and its root-mean-square error in a change was 9%.", "g_per_cm3": 6.38}, "resistivity": {"method": "Calculated by the Kubo–Greenwood formula, in r²SCAN without spin, by our plane-wave PAW DFT code, at 500 eV on a shifted 3×3×3 mesh. The formula's delta function is broadened to a half-width of 0.1 eV at 1/e of its height. The conductivity is averaged over the axes. The structure is VASP's relaxed one, with no thermal motion, so the temperature enters only by the Fermi function. Spin–orbit coupling, localisation beyond the cell, and a real sample's impurities, voids and surfaces are left out.", "known_error": "It narrowly missed our bar on 93 measured amorphous metals with under 40% of Mn, Fe and Co. It was about 10% low on average, and the root-mean-square error of the logarithm was 26% (32% among films), against 53% for one constant. By a split made afterwards, the 71 that are based on transition metals give 21% against 28%, with 83% of clearly different pairs in the right order, where our bar is 85%. All ten that measure over 300 µΩ cm came out at 0.4 to 0.7 of that. Only one of the 93 held nitrogen, and none was a boride or phosphide of an early transition metal.", "at_300_k_microohm_cm": 201.0, "at_other_broadenings_microohm_cm": {"0.05 eV": 207.0, "0.2 eV": 198.0, "0.4 eV": 194.0}, "notes_on_the_results": {"cautions": ["The ten checked alloys that were calculated at over 200 µΩ cm came out at 0.5 to 1.4 of their measured values, and mostly too low."]}}, "density_of_states": {"method": "Our sums over the same levels, in r²SCAN without spin, by our plane-wave PAW DFT code, each broadened by exp(−x²/s²) with s = 0.15 eV, and counting both spins.", "known_error": "It wasn't checked against measurements. A measured Sommerfeld coefficient is larger than the bare one, by the electrons' coupling to vibrations and spins.", "at_the_fermi_level_per_ev_and_atom": 0.64}, "run_times": ["r²SCAN ground state and Kubo–Greenwood sums in our DFT code (100 atoms): 278 s on 16 vCPUs (AMD EPYC)."]}